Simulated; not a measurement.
{"formula": "Fr2RbYCl6", "space_group": "Fm-3m", "property": "refractive index and optical absorption", "method": {"name": "r²SCAN+rVV10 by independent particles, moved to HSE06's gap, without excitons, local fields, phonons or spin–orbit coupling", "program": "dft", "known_error": "In our tests on 54 crystals with direct gaps over 1.2 eV, it missed the refractive index measured below the gap by 3% on average, while Abbe numbers were about a quarter too high, and absorption near the edge was often only half the measured."}, "notes": ["The onsets rest on HSE06's gap, which is too narrow in such halides, and leave out excitons, which lower a real edge and so take back part of that error. In our tests on five, that gap lay from 1.5 eV under the measured edge of absorption to 0.3 above it.", "The remaining notes are on the crystal's structure and ground state.", "Nearly all the compounds of Fr from which the hull is built are copies of like elements' compounds, so a missing competing phase is likelier than usual.", "The gap of a halide in r²SCAN+rVV10 is typically 25 to 35% too narrow, by our tests."], "structure": {"cell": {"a": 11.333}, "sites": [["Fr", "8c", 0.25, 0.25, 0.25], ["Rb", "4a", 0, 0, 0], ["Y", "4b", 0.5, 0.5, 0.5], ["Cl", "24e", 0.2692, 0, 0]], "relaxed_in": "r²SCAN+rVV10", "starting_structure": "a guess, made by putting other elements into another crystal's structure, with its cell estimated from like compounds, by learned potentials and a fit to DFT's volumes"}, "values": {"refractive_index_at_long_wavelengths": 1.64, "electronic_permittivity": 2.69, "refractive_index_at_589_nm": 1.66, "abbe_number": 44, "onset_of_direct_absorption_at_1_per_μm_eV": 6.42, "onset_above_band_gap_eV": 0.21, "onset_of_direct_absorption_at_10_per_μm_eV": 6.75, "direct_absorption_at_589_nm_per_μm": 0, "efficiency_of_an_ideal_solar_cell_0.5_μm_thick_by_direct_absorption_percent": 0.0}, "ground_state": {"method": "r²SCAN+rVV10", "program": "dft", "energy_above_hull_meV_per_atom": 20, "magnetic_order": "none"}, "notes_on_the_results": {"notes": ["Every transition is moved up by 0.71 eV, which makes the least direct gap 6.21 eV, as in HSE06. That is also its band gap.", "The transition across r²SCAN+rVV10's least direct gap, at Γ, is forbidden or nearly so: its Kane energy 2|p|²/m is under 0.01 eV. The first transition at that point whose mean Kane energy is 1 eV or more lies 0.19 eV higher.", "Up to 13 eV, the mean ε₂, smoothed by 0.1 eV, has peaks of 4.4 at 7.2 eV, 4.0 at 9.3 eV, 3.6 at 10.0 eV and 2.4 at 12.0 eV."]}, "run_times": {"this_property": ["HSE06 single point with band energies (10 atoms, 16 k-points, bands at 2 k-points): 8 s on 16 vCPUs (Intel Xeon).", "r²SCAN+rVV10 single point with independent-particle optics, 2 runs (10 atoms, 4×4×4 k-mesh): 34 s (1 k-point for the optics, 43 empty bands) and 3.0 min (73 empty bands, k·p interpolation between the k-points) on 4 vCPUs (Intel Xeon).", "Together these used 16 vCPU-minutes."]}}